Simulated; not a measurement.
{"formula": "LaAg2In", "space_group": "Fm-3m", "property": "Bader charges", "method": {"name": "r²SCAN, with Bader's analysis of the density", "program": "our DFT code", "known_error": "In our tests on over 100 crystals, our DFT code's and VASP's mean charges of an element differed by 0.01 e in the median, and by about 0.3 e at most, in perchlorates, where our DFT code's match a calculation with all the electrons."}, "notes": ["A Bader charge is not an oxidation state: in a salt it's usually smaller, and in an alloy it also counts how the atoms share the space.", "Our own script averages the atoms' charges, and gives any maximum of the density on a bond between two like atoms of a non-metal or metalloid to those atoms.", "Electrons between the atoms, as in an electride, count as an atom's unless the density has a maximum there."], "structure": {"cell": {"a": 7.202}, "sites": [["La", "4a", 0, 0, 0], ["Ag", "8c", 0.25, 0.25, 0.25], ["In", "4b", 0.5, 0.5, 0.5]], "relaxed_in": "r²SCAN", "starting_structure": "a measured one from the Crystallography Open Database"}, "values": {"mean_charges_e": {"La": 1.45, "Ag": -0.65, "In": -0.16}, "mean_basin_volumes_Å3": {"La": 21.8, "Ag": 23.4, "In": 24.7}}, "ground_state": {"method": "r²SCAN", "program": "our DFT code", "energy_above_hull_meV_per_atom": 15, "magnetic_order": "none"}, "run_times": {"this_property": ["Our DFT code, r²SCAN single point with Bader charges (4 atoms, 13×13×13 k-mesh): 12 s on 4 vCPUs (Intel Xeon)."]}}